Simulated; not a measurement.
{"material": "amorphous SiO₂/largely crystalline HfO₂ with an oxide layer of 75% Rb and 25% Ta", "family": "dipole layers between amorphous silica and largely crystalline hafnia", "design": {"dopant": "Ta", "codopant": "Rb", "share": 75}, "added_cations_1e14_per_cm2": {"Rb": 5.44, "Ta": 1.81}, "method": "Learned potentials made this structure. NEP89 quenched the two films, and PET-MAD relaxed them, and then, with every mass set to 25 u, melted the middle of the stack at 5000 K, held it at 3200 K for 4.5 ps, cooled it to 1400 K in 9 ps and then to 100 K, and relaxed it. r²SCAN at 500 eV (PAW, Γ point, dipole correction) then relaxed it for up to 12 steps, towards 0.12 eV/Å. Atoms tagged 0 stayed where the potentials put them, and those tagged 2 moved as one body. The undoped stacks' and crystalline oxides' values were calculated beforehand in the DFT code, with the same PAW files. A threshold shift is the vacuum step of a blank, which is the same stack with a layer of HfO₂, less this stack's.", "check_against_measurements": "This method missed its check: for six elements, differences between mean shifts were 0.32 V off, where 0.25 was allowed and predicting no change gives 0.44. That supports a large change's direction, and not its size. The other quantities are unchecked. No measured shift was compared for Rb.", "limits": "There is no silicon channel, gate metal or fixed charge, and the layer was put at the interface by hand. The potentials have no explicit long-range electrostatics. PET-MAD's energies favour large dipoles more than r²SCAN's do, so it probably exaggerates differences between layers. The slab's free faces can set its gap. The melt's height is fixed by an assumed volume for each oxide, which the added thickness mostly repeats.", "note": "This is one small glass. Its step scatters from glass to glass by 0.6 to 1.2 V, depending on the layer, so only the mean of many is a prediction. A state's shares are as the DFT code divides it among the atoms, and another division would give other shares.", "zero_of_the_shifts": "The blank only adds HfO₂ to HfO₂, which should shift nothing, yet its vacuum step lies 0.26 ± 0.05 V from that of the stack with no layer, for an unknown cause. So the zero of these shifts is unsure by about that much, and those from the blank were mostly more negative than the measured ones.", "threshold_shift_of_all_cells_V": {"mean": -1.514, "standard_error": 0.102, "cells": 122, "mean_from_the_stack_with_no_layer": -1.242}, "r2SCAN": {"vacuum_step_hafnia_less_silica_eV": -0.799, "slab_gap_eV": 4.045, "highest_filled_state_shares": {"O": 0.94, "Si": 0.05, "Hf": 0.0, "Rb": 0.01, "Ta": 0.0}, "lowest_empty_state_shares": {"O": 0.42, "Si": 0.03, "Hf": 0.12, "Rb": 0.15, "Ta": 0.28}, "threshold_shift_V": -0.57, "largest_force_left_eV_per_angstrom": 0.078, "dopants": {"Rb": {"effective_coordination_number": 5.6, "oxygen_bond_angstrom": 2.98, "share_of_its_oxygens_on_Si": 0.7, "share_of_its_oxygens_on_Hf": 0.35}, "Ta": {"effective_coordination_number": 4.79, "oxygen_bond_angstrom": 1.914, "share_of_its_oxygens_on_Si": 0.33, "share_of_its_oxygens_on_Hf": 0.44}}, "Si_O_Si_bridges": 42, "oxygens_on_one_Si": 12, "O_O_bonds": 0}, "structure_from_the_learned_potentials": {"cell_angstrom": [10.5, 10.5, 30.0], "elements": "O O Si O O O O Si Si O O Si O O O Si O O Si Si Si O O Si O O O Si O O Si Si O O O O O Si Si O O O Si Si O O Si O O Si O O O O O O O O O Si O Si Si O O O O Si Si O O Si Hf O O O Hf Hf O O O Hf O Hf O Hf Hf O O Hf Hf O O O O Hf O O O O Hf Hf O Hf Hf O O O O O O O O O Hf Hf Hf Hf O O O O O Hf O O Hf O O O O Hf O O O Hf Hf O O O Hf O O O O Rb Rb O Rb O Ta O Ta Rb O Rb O O O Rb", "tags": "1000101110101100011011011111001100111011010100010001010111100101000010001122121211112122222221222112121221121122111212221221111111121222112212211111111111111111", "positions_angstrom": [[9.818, 1.761, 11.4], [0.514, 7.755, 8.294], [7.578, 5.099, 6.332], [5.448, 2.96, 7.686], [3.436, 6.058, 17.632], [6.96, 9.418, 6.115], [5.296, 10.375, 10.963], [10.009, 7.124, 17.337], [2.63, 0.56, 9.71], [1.35, 4.02, 5.748], [0.048, 8.614, 17.589], [0.034, 3.964, 6.732], [1.293, 1.484, 9.682], [4.286, 8.082, 10.271], [3.249, 5.728, 5.978], [6.077, 6.374, 8.586], [7.47, 6.648, 5.758], [10.024, 6.009, 10.168], [10.406, 0.847, 10.234], [3.808, 7.034, 6.742], [5.014, 5.074, 10.989], [8.963, 7.128, 16.085], [5.039, 7.69, 5.913], [8.326, 2.464, 11.701], [10.347, 4.949, 12.688], [7.37, 1.486, 10.742], [5.863, 5.078, 12.397], [6.75, 6.456, 12.724], [6.71, 7.757, 8.019], [0.316, 5.029, 7.924], [6.682, 0.208, 10.068], [1.543, 9.546, 11.856], [4.504, 6.445, 8.116], [2.979, 3.756, 7.819], [1.266, 9.767, 13.382], [2.716, 0.059, 11.263], [8.448, 3.962, 11.043], [4.164, 3.02, 8.643], [9.346, 5.285, 11.517], [9.463, 0.852, 15.737], [4.05, 3.232, 5.495], [2.115, 6.347, 9.497], [5.555, 2.891, 6.08], [3.879, 7.588, 17.301], [9.461, 0.794, 8.926], [3.743, 1.508, 9.052], [9.966, 0.881, 7.397], [8.06, 2.313, 13.235], [0.534, 10.145, 7.084], [2.902, 4.169, 6.228], [2.411, 9.718, 8.823], [6.042, 6.043, 10.143], [6.595, 4.036, 5.568], [6.902, 6.617, 14.324], [0.008, 2.388, 7.12], [7.12, 9.105, 10.346], [5.918, 7.858, 12.324], [3.664, 5.856, 11.436], [2.027, 7.988, 11.584], [0.559, 6.25, 8.935], [9.084, 4.483, 6.166], [5.61, 8.74, 10.98], [1.488, 8.949, 7.738], [4.61, 3.8, 10.057], [8.576, 0.774, 6.586], [6.12, 1.372, 5.905], [6.996, 5.216, 7.868], [7.029, 0.372, 6.841], [2.996, 7.099, 10.63], [2.605, 8.134, 6.852], [6.599, 0.377, 8.465], [6.583, 7.89, 6.395], [4.257, 0.343, 20.392], [5.459, 5.905, 20.169], [6.461, 5.567, 24.497], [1.542, 0.319, 22.691], [4.404, 3.968, 20.332], [2.653, 9.066, 22.972], [5.817, 3.858, 18.813], [9.319, 3.818, 22.492], [5.395, 2.153, 20.594], [1.786, 5.368, 18.774], [2.871, 9.222, 20.802], [9.66, 3.811, 20.342], [4.019, 2.069, 24.461], [1.643, 9.282, 18.701], [0.067, 0.316, 24.078], [4.072, 0.32, 22.497], [9.268, 2.069, 24.452], [2.656, 2.069, 22.981], [7.903, 5.566, 22.969], [9.266, 5.572, 24.448], [6.462, 9.062, 24.497], [3.062, 3.659, 18.83], [1.21, 2.067, 24.505], [5.318, 0.313, 24.082], [4.069, 3.816, 22.497], [0.211, 9.054, 20.395], [5.02, 7.559, 16.12], [6.788, 3.814, 22.69], [3.897, 7.394, 20.397], [5.316, 7.314, 24.075], [2.696, 8.638, 16.966], [5.317, 3.815, 24.082], [7.905, 2.066, 22.974], [8.288, 3.771, 18.878], [2.914, 2.039, 20.903], [1.539, 3.817, 22.691], [3.005, 5.497, 20.794], [7.247, 9.321, 16.006], [9.317, 7.316, 22.486], [6.789, 0.315, 22.687], [9.186, 6.663, 18.702], [4.566, 8.229, 18.656], [6.862, 2.152, 19.152], [0.064, 3.817, 24.08], [1.683, 2.06, 19.318], [2.653, 5.569, 22.975], [1.209, 5.569, 24.499], [9.321, 0.321, 22.49], [6.974, 7.56, 18.175], [4.067, 7.314, 22.491], [6.462, 2.063, 24.501], [6.668, 9.096, 19.41], [8.153, 1.939, 20.742], [0.197, 2.047, 20.744], [9.62, 0.276, 20.342], [5.793, 0.328, 18.955], [8.319, 0.064, 18.688], [0.661, 5.998, 17.155], [0.536, 3.656, 18.757], [0.064, 7.316, 24.072], [8.182, 9.004, 20.779], [1.536, 7.317, 22.68], [4.019, 9.065, 24.447], [7.903, 9.066, 22.967], [7.119, 5.524, 18.988], [6.899, 5.475, 16.877], [6.787, 7.316, 22.68], [1.211, 9.064, 24.497], [9.893, 7.215, 20.516], [9.268, 9.067, 24.442], [4.017, 5.569, 24.452], [8.236, 5.606, 20.813], [2.971, 0.472, 18.791], [8.672, 3.837, 15.477], [0.976, 6.911, 14.239], [0.452, 0.518, 18.766], [3.916, 9.683, 14.574], [0.223, 9.877, 10.889], [6.975, 7.21, 16.166], [7.048, 1.823, 17.0], [8.12, 0.318, 16.767], [4.702, 3.917, 16.303], [8.198, 6.407, 12.03], [0.663, 2.273, 13.686], [1.935, 7.342, 19.4], [0.375, 5.482, 20.497], [5.378, 9.022, 20.865], [8.753, 9.819, 13.275]]}, "structure_after_r2SCAN": {"cell_angstrom": [10.5, 10.5, 30.0], "elements": "O O Si O O O O Si Si O O Si O O O Si O O Si Si Si O O Si O O O Si O O Si Si O O O O O Si Si O O O Si Si O O Si O O Si O O O O O O O O O Si O Si Si O O O O Si Si O O Si Hf O O O Hf Hf O O O Hf O Hf O Hf Hf O O Hf Hf O O O O Hf O O O O Hf Hf O Hf Hf O O O O O O O O O Hf Hf Hf Hf O O O O O Hf O O Hf O O O O Hf O O O Hf Hf O O O Hf O O O O Rb Rb O Rb O Ta O Ta Rb O Rb O O O Rb", "tags": "1000101110101100011011011111001100111011010100010001010111100101000010001122121211112122222221222112121221121122111212221221111111121222112212211111111111111111", "positions_angstrom": [[9.803, 1.745, 11.403], [0.514, 7.755, 8.294], [7.578, 5.099, 6.332], [5.448, 2.96, 7.686], [3.338, 6.018, 17.504], [6.96, 9.418, 6.115], [5.284, 10.364, 10.937], [9.914, 7.082, 17.242], [2.627, 0.562, 9.711], [1.35, 4.02, 5.748], [-0.05, 8.572, 17.498], [0.034, 3.964, 6.732], [1.291, 1.487, 9.687], [4.281, 8.077, 10.248], [3.249, 5.728, 5.978], [6.077, 6.374, 8.586], [7.47, 6.648, 5.758], [10.026, 6.013, 10.161], [10.405, 0.846, 10.234], [3.808, 7.034, 6.742], [5.005, 5.067, 10.974], [8.878, 7.092, 15.988], [5.039, 7.69, 5.913], [8.317, 2.47, 11.676], [10.335, 4.928, 12.664], [7.364, 1.474, 10.734], [5.86, 5.046, 12.366], [6.736, 6.43, 12.68], [6.71, 7.757, 8.019], [0.316, 5.029, 7.924], [6.678, 0.2, 10.064], [1.543, 9.542, 11.847], [4.504, 6.445, 8.116], [2.979, 3.756, 7.819], [1.257, 9.759, 13.371], [2.713, 0.057, 11.26], [8.454, 3.952, 10.986], [4.164, 3.02, 8.643], [9.339, 5.271, 11.492], [9.412, 0.836, 15.682], [4.05, 3.232, 5.495], [2.117, 6.344, 9.482], [5.555, 2.891, 6.08], [3.785, 7.551, 17.19], [9.461, 0.794, 8.926], [3.743, 1.508, 9.052], [9.966, 0.881, 7.397], [8.024, 2.354, 13.205], [0.534, 10.145, 7.084], [2.902, 4.169, 6.228], [2.411, 9.718, 8.823], [6.032, 6.038, 10.135], [6.595, 4.036, 5.568], [6.86, 6.575, 14.27], [0.008, 2.388, 7.12], [7.121, 9.099, 10.334], [5.911, 7.835, 12.285], [3.657, 5.852, 11.423], [2.022, 7.988, 11.561], [0.559, 6.25, 8.935], [9.084, 4.483, 6.166], [5.606, 8.731, 10.957], [1.488, 8.949, 7.738], [4.6, 3.792, 10.051], [8.576, 0.774, 6.586], [6.12, 1.372, 5.905], [6.996, 5.216, 7.868], [7.029, 0.372, 6.841], [2.994, 7.097, 10.617], [2.605, 8.134, 6.852], [6.599, 0.377, 8.465], [6.583, 7.89, 6.395], [4.148, 0.309, 20.283], [5.345, 5.871, 20.053], [6.351, 5.529, 24.387], [1.432, 0.281, 22.581], [4.293, 3.92, 20.218], [2.543, 9.028, 22.863], [5.717, 3.82, 18.711], [9.209, 3.78, 22.383], [5.299, 2.114, 20.484], [1.692, 5.33, 18.664], [2.762, 9.191, 20.682], [9.559, 3.786, 20.236], [3.909, 2.031, 24.352], [1.551, 9.242, 18.605], [-0.044, 0.278, 23.968], [3.962, 0.282, 22.387], [9.157, 2.031, 24.343], [2.546, 2.031, 22.872], [7.793, 5.529, 22.859], [9.156, 5.534, 24.339], [6.352, 9.024, 24.388], [2.961, 3.614, 18.708], [1.1, 2.029, 24.395], [5.208, 0.276, 23.972], [3.959, 3.778, 22.388], [0.109, 9.008, 20.284], [4.93, 7.543, 16.013], [6.678, 3.777, 22.58], [3.799, 7.349, 20.291], [5.206, 7.276, 23.966], [2.606, 8.604, 16.858], [5.207, 3.777, 23.973], [7.795, 2.028, 22.865], [8.183, 3.734, 18.779], [2.816, 2.013, 20.79], [1.429, 3.779, 22.582], [2.899, 5.45, 20.677], [7.175, 9.293, 15.892], [9.206, 7.278, 22.376], [6.679, 0.278, 22.578], [9.088, 6.606, 18.592], [4.471, 8.183, 18.551], [6.763, 2.11, 19.048], [-0.046, 3.779, 23.971], [1.57, 2.028, 19.216], [2.543, 5.531, 22.866], [1.099, 5.532, 24.389], [9.211, 0.283, 22.38], [6.886, 7.54, 18.086], [3.957, 7.276, 22.382], [6.352, 2.025, 24.392], [6.552, 9.066, 19.318], [8.052, 1.896, 20.635], [0.097, 2.022, 20.643], [9.521, 0.241, 20.244], [5.68, 0.286, 18.85], [8.212, 0.049, 18.597], [0.566, 5.958, 17.048], [0.425, 3.626, 18.645], [-0.046, 7.278, 23.963], [8.078, 8.964, 20.67], [1.426, 7.279, 22.571], [3.909, 9.027, 24.338], [7.793, 9.028, 22.858], [7.009, 5.483, 18.887], [6.796, 5.457, 16.792], [6.677, 7.278, 22.57], [1.101, 9.026, 24.388], [9.772, 7.186, 20.414], [9.158, 9.03, 24.333], [3.907, 5.532, 24.343], [8.129, 5.574, 20.704], [2.87, 0.445, 18.681], [8.623, 3.869, 15.461], [0.952, 6.924, 14.237], [0.345, 0.479, 18.671], [3.91, 9.787, 14.61], [0.229, 9.874, 10.874], [6.889, 7.204, 16.097], [6.956, 1.774, 16.892], [8.048, 0.286, 16.677], [4.643, 3.895, 16.199], [8.184, 6.387, 11.987], [0.559, 2.204, 13.765], [1.861, 7.303, 19.282], [0.274, 5.461, 20.381], [5.27, 8.989, 20.765], [8.732, 9.772, 13.218]]}, "run_times": ["melt and quench of 2 cells with the learned potential PET-MAD, 64 runs (160 atoms): 2,483 to 6,581 s each on 4 vCPUs (AMD EPYC, Intel Xeon).", "r²SCAN relaxation, 122 runs (160 atoms): 119 to 1,539 s each on 16 vCPUs (AMD EPYC, Intel Xeon).", "HSE06 single point, 3 runs (160 atoms): 380 to 467 s each on 16 vCPUs (AMD EPYC)."]}